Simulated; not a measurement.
{"formula": "Rb4SnO4", "space_group": "P-1", "property": "lattice thermal conductivity", "of": {"temperature_K": 600}, "method": {"name": "the phonons' Boltzmann equation with three-phonon, four-phonon and isotope scattering, and wave-like tunnelling between branches, on forces from r²SCAN", "program": "The DFT code, phono3py 4.13 and FourPhonon 1.3, with our own scripts for the force constants", "known_error": "In our tests near 300 K, some in PBEsol, crystals that were too anharmonic for this method or had imaginary modes came out at 0.3 to 4 times the measured value."}, "notes": ["An element's sites are numbered in the order in which the structure lists them.", "Wavevectors q are in the reciprocal axes of the conventional cell.", "The values leave out spin–orbit coupling.", "The remaining notes are on the crystal's structure and ground state.", "The gap in r²SCAN is typically 20 to 30% too narrow, by our tests."], "caution": "Some of these results are doubtful; see the notes after them.", "values": {"conductivity_W_per_m_K": null}, "structure": {"cell": {"a": 6.787, "b": 6.816, "c": 10.127, "alpha": 71.57, "beta": 79.09, "gamma": 66.5}, "sites": [["Rb", "2i", 0.2139, 0.4658, 0.1217], ["Rb", "2i", 0.2371, 0.2633, 0.5318], ["Rb", "2i", 0.2572, 0.9114, 0.3374], ["Rb", "2i", 0.278, 0.0065, 0.9426], ["Sn", "2i", 0.2747, 0.6564, 0.7475], ["O", "2i", 0.039, 0.7999, 0.8745], ["O", "2i", 0.1266, 0.6632, 0.5957], ["O", "2i", 0.4497, 0.3529, 0.8505], ["O", "2i", 0.4613, 0.8348, 0.6881]], "relaxed_in": "r²SCAN", "starting_structure": "a measured one from the Crystallography Open Database"}, "ground_state": {"method": "r²SCAN", "program": "dft", "energy_above_hull_meV_per_atom": 0, "magnetic_order": "none"}, "notes_on_the_results": {"notes": ["The conductivity isn't settled, since in displacements as large as thermal motion's at 600 K the cubic forces are 32.0% of the harmonic ones, and we trust force constants of the lattice at rest only up to 30%. The fitted force constants give no imaginary phonon.", "Its phonons' widths are on average 15.9% of their frequencies, counting none as over 100%, where we trust this perturbation theory only up to 8%. Without four-phonon scattering, whose calculated rates are unsure once they are so high, the mean width would be 10.3%. The solution itself came to 0.58 W/(m K), as a mean over directions. That and the figures below may be far off, and count as no values. In our tests, crystals that were too anharmonic mostly came out at 0.4 to 0.9 times their measured conductivities, but CuI at 4 times. The force constants were fitted to the forces in 142 randomly displaced supercells, with Born charges found by perturbation theory with r²SCAN.", "By direction, the solution came to 0.62 W/(m K) along a, 0.54 along b and 0.59 along c, and its principal values are 0.52, 0.53 and 0.68. The lowest lies 37° from the normal to a and b.", "The heat capacity is 1.77 MJ/(m³ K). In displacements as large as classical thermal motion's, the cubic forces are 32% of the harmonic ones. The strongest bonds set that figure, which says little of a loosely held atom. Over all the modes, most of which carry little heat, the phonons' widths are on average 15.9% of their frequencies, and would be 10.3% without four-phonon scattering. Four-phonon collisions make 25% of the scattering of those that carry the heat.", "Half of the heat is carried by phonons below 29 cm⁻¹, and nine tenths below 120, in a spectrum that reaches 643 and whose widest gap runs from 331 to 574. Half is carried by free paths of over 4.1 nm, in modes that hold 0.70% of the heat capacity. Half is carried by phonons that are faster than 1.6 km/s, and half by those that live longer than 2.5 ps. These medians follow whichever modes still carry the heat, so more scattering can raise them.", "By frequency, in steps of 50 cm⁻¹ from zero, the shares of the heat are 72, 15, 5, 0, 1 and 4%, with 3% above 300. By branch, counted from the lowest at each wavevector, the first 6 carry 23, 28, 18, 2, 1 and 1%, and the other 48 together 27%.", "These are the 8 modes with the largest shares of the heat on this mesh of 405 wavevectors, each with its number of equivalent wavevectors, its frequency, speed and lifetime, and their joint share: branch 3 at q = (1/9, 0, 0), ×2, 21 cm⁻¹, 3.6 km/s, 7.5 ps, 3.6%; branch 2 at q = (1/9, 1/9, 0), ×2, 13 cm⁻¹, 1.9 km/s, 22 ps, 2.9%; branch 3 at q = (0, 0, 1/5), ×2, 23 cm⁻¹, 3.2 km/s, 6.0 ps, 2.7%; branch 1 at q = (0, 0, 1/5), ×2, 11 cm⁻¹, 2.0 km/s, 12 ps, 2.0%; branch 2 at q = (0, 1/9, 0), ×2, 12 cm⁻¹, 2.0 km/s, 13 ps, 1.8%; branch 3 at q = (0, 1/9, 0), ×2, 21 cm⁻¹, 3.2 km/s, 4.6 ps, 1.7%; branch 2 at q = (1/9, 0, 0), ×2, 12 cm⁻¹, 2.0 km/s, 10 ps, 1.6%; branch 3 at q = (1/9, 1/9, 1/5), ×2, 29 cm⁻¹, 3.3 km/s, 3.2 ps, 1.4%. The modes nearest Γ also stand for the longer waves that the mesh misses, so their shares, and those of the lowest frequencies, depend on the mesh. The four-phonon rates are sampled at random, so the lifetime and share of a mode that is scattered mostly that way can be far off.", "It would be 16% higher without four-phonon scattering, the same with one isotope of each element, and the same by relaxation times, which treat every collision as resisting the flow. Tunnelling between modes gives 60% of it, or 0.35 W/(m K), which is left out of the shares of the heat above. Our own correction for the longest sound waves, which phono3py's mesh samples poorly, gives 6% of the conductivity. In grains of 100 nm, whose walls scatter every phonon, it is 0.56 W/(m K), or 97% as much. That includes 0.35 W/(m K) of tunnelling, which was calculated again with the walls' scattering added to the modes' widths. Of the heat in those grains, tunnelling aside, half is carried below 30 cm⁻¹ and nine tenths below 130, and the lowest three branches carry 67%. With tunnelling, the conductivity within such a grain is 0.59 W/(m K) along a, 0.52 along b and 0.57 along c. Tunnelling isn't calculated again for the mean values without four-phonon scattering and with one isotope of each element, but is held at 0.35 W/(m K).", "By the fitted force constants, the lowest optical mode at Γ is 42 cm⁻¹, with 87% of its kinetic energy on Rb (49% on Rb3 and 34% on Rb2) and 11% on O; and the lowest mode of the waves that double the cell, at q = (0, 0, 1/2), is 24 cm⁻¹, moving the atoms mostly along b, with 74% of its kinetic energy on Rb (31% on Rb1 and 23% on Rb4), 16% on Sn and 11% on O. Under 40 cm⁻¹ the fit can be off by tens of cm⁻¹, and can hide a weak instability. A mode can be low because its atoms are heavy, so these shares needn't show which atom is held most loosely.", "At 600 K its phonons are strongly damped. Heat then also shifts their frequencies, which is left out, and can change the value by a third or more.", "A separate calculation of its harmonic spectrum, by frozen waves, found no imaginary mode at its own wavevectors."]}, "run_times": {"this_property": ["Drawing of randomly displaced supercells: 3 s on 4 vCPUs (AMD EPYC).", "r²SCAN single point, 114 runs: from 7 s (54 atoms, 4 k-points) to 25 s (90 atoms, 6 k-points) on 16 vCPUs (AMD EPYC), summing to 23 min.", "r²SCAN single point, 32 runs: from 14 s (54 atoms, 2 k-points) to 28 s (72 atoms, 2 k-points) on 4 vCPUs (AMD EPYC), summing to 12 min.", "r²SCAN DFPT permittivity and Born charges with their ground state (18 atoms, 48 k-points, further k-points of its own for the field's response): 45 s on 16 vCPUs (AMD EPYC).", "phono3py and FourPhonon, phonon Boltzmann transport with three-phonon scattering and randomly sampled four-phonon processes, after a fit of force constants to given forces (18 atoms, 405 three-phonon q-points): 11 min on 16 vCPUs (Intel Xeon).", "Together these used 10 vCPU-hours."]}}